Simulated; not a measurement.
{"formula": "Y5Bi", "space_group": "Cmmm", "property": "plasma frequency and Fermi velocity", "method": {"name": "r²SCAN", "program": "The DFT code and BoltzTraP2 26.3.1", "known_error": "In our tests on 28 metals, its plasma frequencies missed the measured ones by 13% in the median and were mostly too high, most of all in the magnets Fe and FeSn, at 1.7 and 2.6 times the measured."}, "notes": ["BoltzTraP2 interpolated the bands from 516 irreducible k-points. The sums over the Fermi surface are at 300 K, without spin–orbit coupling. The plasma frequency is Drude's, unscreened. All electrons are taken to have one mean free path λ, which isn't calculated. Correlations that make electrons heavier are left out.", "These are the figures of the magnetic order that is given, and can change much with that order.", "The remaining notes are on the crystal's structure and ground state.", "r²SCAN can give a metal moments that are too large, or that the real one lacks, and can choose the wrong order."], "values": {"plasma_frequency_eV": 2.54, "rms_fermi_velocity_1e5_m_per_s": 3.02, "resistivity_times_mean_free_path_1e-16_ohm_m2": 24.4, "lowest_plasma_frequency_eV": 2.35, "highest_plasma_frequency_eV": 2.83, "resistivity_times_mean_free_path_along_best_axis_1e-16_ohm_m2": 19.5, "resistivity_times_mean_free_path_along_worst_axis_1e-16_ohm_m2": 28.6, "spin_polarisation_of_current_percent": 14}, "structure": {"cell": {"a": 4.859, "b": 15.384, "c": 4.986}, "sites": [["Y", "2a", 0, 0, 0], ["Y", "4i", 0, 0.3278, 0], ["Y", "4j", 0, 0.1613, 0.5], ["Bi", "2c", 0.5, 0, 0.5]], "relaxed_in": "r²SCAN", "starting_structure": "a calculated one from the Alexandria database"}, "ground_state": {"method": "r²SCAN", "program": "dft", "energy_above_hull_meV_per_atom": 130, "magnetic_order": "ferromagnetic"}, "notes_on_the_results": {"notes": ["The plasma frequency is 2.83 eV along c, 2.41 along b and 2.35 along a, with a root mean square of 2.54.", "The resistivity times λ is 19.5 × 10⁻¹⁶ Ω m² along c, 27.3 along b and 28.6 along a, with a harmonic mean of 24.4.", "The mean plasma frequency is 1.91 eV for the majority spin and 1.67 eV for the minority spin, which add in squares. In these sums the two spins have 0.56 and 0.28 states per eV and atom, with root-mean-square velocities of 2.80 and 3.42 × 10⁵ m/s. With one relaxation time, the current's spin polarisation is 14%, in favour of the majority spin."]}, "run_times": {"this_property": ["r²SCAN single point with band energies, 5 runs (6 atoms, 480 k-points, spin-polarised): from 21 s (bands at 216 k-points) to 33 s (bands at 84 k-points) on 16 vCPUs, summing to 2.2 min.", "BoltzTraP2, band interpolation and Boltzmann transport, 3 runs (6 atoms, 13 bands): from 4 s (84 irreducible k-points) to 6 s (516 irreducible k-points) on 4 vCPUs (AMD EPYC), summing to 14 s.", "Together these used 37 vCPU-minutes."]}}